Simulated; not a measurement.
{"formula": "LiAc2TcO6", "space_group": "P2_1/c", "property": "Bader charges", "method": {"name": "r²SCAN, with Bader's analysis of the density", "program": "our DFT code", "known_error": "In our tests on over 100 crystals, our DFT code's and VASP's mean charges of an element differed by 0.01 e in the median, and by about 0.3 e at most, in perchlorates, where our DFT code's match a calculation with all the electrons."}, "notes": ["Sites are numbered by element in the order of the structure's list, and are given only where an element's atoms differ by 0.05 e or more.", "A Bader charge is not an oxidation state: in a salt it's usually smaller, and in an alloy it also counts how the atoms share the space.", "Our own script averages the atoms' charges, and gives any maximum of the density on a bond between two like atoms of a non-metal or metalloid to those atoms.", "The values leave out spin–orbit coupling.", "The remaining notes are on the crystal's structure and ground state.", "r²SCAN can choose the wrong magnetic order, or give one to a crystal that really has none."], "caution": "The crystal's structure or ground state is in some doubt; see the notes after the results.", "values": {"mean_charges_e": {"Li": 0.9, "Ac": 2.29, "Tc": 2.26, "O": -1.29}, "charges_of_unlike_sites_e": {"O1": -1.27, "O2": -1.32, "O3": -1.28}, "mean_basin_volumes_Å3": {"Li": 2.8, "Ac": 20.2, "Tc": 9.2, "O": 12.6}}, "structure": {"cell": {"a": 5.738, "b": 5.644, "c": 9.768, "beta": 126.15}, "sites": [["Li", "2a", 0, 0, 0], ["Ac", "4e", 0.2525, 0.0132, 0.7485], ["Tc", "2d", 0.5, 0, 0.5], ["O", "4e", 0.1984, 0.002, 0.2594], ["O", "4e", 0.2758, 0.7305, 0.035], ["O", "4e", 0.3065, 0.2463, 0.0311]], "relaxed_in": "r²SCAN", "starting_structure": "a calculated one from the Alexandria database"}, "ground_state": {"method": "r²SCAN", "program": "our DFT code", "energy_above_hull_meV_per_atom": 0, "magnetic_order": "antiferromagnetic"}, "notes_on_the_results": {"notes": ["The remaining notes are on the crystal's structure and ground state.", "In its magnetic order, a distortion shifts atoms by up to 0.01 Å, which is averaged out in the structure that is given.", "The ground state's band edges weren't searched for again with spin–orbit coupling, so its gap with that may be too wide.", "Without a U, the gap in r²SCAN of a compound with moments on an open d shell can be several times too narrow."]}, "run_times": {"this_property": ["Our DFT code, r²SCAN single point with Bader charges (40 atoms, 180 k-points, spin-polarised): 2.1 min on 16 vCPUs (AMD EPYC)."]}}